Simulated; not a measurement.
{"material": "amorphous Si oxynitride with 40% N", "nominal_atomic_percent": {"N": 25.0, "O": 37.5, "Si": 37.5}, "how_its_cells_were_made": "The learned potential PET-MAD-S 1.6 cooled 6 melts of about 96 atoms (starting temperature 3600 to 4100 K) at 78 to 90 K/ps, with its pressure corrected to DFT's, to 45% of their starting temperature, and then to 300 K in a few ps. VASP, in r²SCAN+rVV10 without spin, then relaxed each glass's atoms and volume at 0 K. Springs kept the hot anions from pairing. So fast a quench leaves more disorder than a real glass has, and the composition may really crystallise or unmix.", "cell": "Number 1 of 6. One cell's values scatter about the glass's.", "atoms_in_the_cell": {"N": 24, "O": 36, "Si": 36}, "structure": {"method": "A learned potential's quench, last relaxed in r²SCAN+rVV10 by our DFT code.", "cubic_cell_side_angstrom": 10.62, "positions_angstrom": {"N": [[7.71, 10.31, 1.23], [6.24, 5.15, 7.07], [5.27, 4.01, 2.12], [0.74, 3.87, 8.07], [9.01, 5.58, 10.29], [1.35, 6.25, 6.52], [5.25, 2.33, 7.3], [9.93, 8.03, 10.01], [2.77, 2.18, 9.18], [0.05, 10.23, 0.65], [9.91, 7.44, 4.7], [5.11, 1.47, 0.62], [6.37, 5.26, 10.09], [4.41, 6.47, 0.38], [7.96, 8.08, 8.56], [7.63, 8.09, 3.15], [5.51, 7.68, 8.49], [10.52, 2.0, 9.49], [3.02, 2.63, 1.43], [8.36, 3.79, 8.39], [7.07, 7.6, 0.39], [10.47, 8.34, 7.3], [0.99, 4.11, 0.27], [3.33, 3.96, 6.9]], "O": [[9.39, 1.69, 1.83], [9.43, 4.33, 1.96], [6.68, 10.21, 7.31], [9.65, 2.01, 6.84], [6.47, 7.42, 5.71], [2.56, 5.51, 1.83], [1.71, 7.66, 0.34], [7.39, 3.0, 3.1], [1.21, 10.21, 8.76], [7.8, 3.16, 0.4], [2.55, 8.67, 7.07], [8.15, 3.88, 5.73], [0.8, 3.96, 5.51], [1.51, 1.76, 4.33], [9.31, 10.39, 8.81], [2.72, 1.28, 6.66], [4.97, 9.24, 3.85], [9.59, 9.9, 3.13], [7.4, 1.42, 5.65], [4.08, 6.54, 6.58], [1.06, 3.8, 2.96], [5.38, 3.79, 4.86], [0.81, 10.4, 6.05], [9.12, 5.98, 6.91], [5.49, 9.4, 1.42], [4.81, 1.37, 3.32], [6.06, 10.14, 9.64], [10.23, 7.75, 1.98], [3.2, 8.08, 2.24], [2.88, 10.41, 4.4], [5.14, 6.83, 3.52], [2.86, 7.66, 4.68], [9.66, 2.44, 4.28], [4.29, 3.88, 10.19], [7.16, 5.49, 3.82], [5.02, 0.36, 5.66]], "Si": [[9.33, 0.07, 1.72], [8.47, 2.99, 1.89], [6.57, 9.09, 8.49], [7.97, 4.83, 7.01], [6.67, 7.03, 4.11], [10.14, 4.85, 0.62], [0.56, 3.03, 4.26], [1.27, 3.06, 9.47], [8.69, 2.38, 5.58], [4.45, 0.07, 4.23], [4.0, 7.97, 3.61], [9.41, 8.26, 3.4], [1.14, 9.43, 7.31], [6.1, 0.04, 0.54], [2.0, 3.99, 1.69], [4.61, 2.35, 2.07], [9.86, 2.91, 8.15], [5.63, 6.76, 6.99], [2.95, 6.95, 1.13], [10.62, 0.3, 9.65], [1.64, 4.58, 6.76], [5.09, 4.86, 0.57], [7.0, 8.75, 1.69], [1.95, 0.66, 5.38], [2.68, 7.27, 6.24], [5.09, 3.93, 6.49], [5.77, 6.92, 10.05], [3.49, 2.36, 7.55], [6.29, 4.16, 3.54], [6.15, 0.96, 6.59], [0.3, 8.46, 0.67], [8.46, 7.25, 10.08], [3.81, 2.36, 10.5], [7.78, 4.36, 9.91], [10.29, 6.98, 6.22], [9.47, 8.79, 8.53]]}}, "density": {"method": "The volume that VASP's r²SCAN+rVV10 gave after the learned potential's quench.", "known_error": "It was 4% from the measured density (root mean square) in 45 oxide glasses and dense films.", "g_per_cm3": 2.67}, "thermal_conductivity": {"method": "Calculated by the harmonic theory of Allen and Feldman, in r²SCAN+rVV10 without spin, by our plane-wave PAW DFT code. That relaxed the cell's atoms again at its volume, to 0.003 eV/Å, and found its force constants by perturbation theory, at 500 eV and Γ. They were interpolated to 4×4×4 wavevectors, with the long-ranged forces of the Born charges. A mode's diffusivity sums its couplings to the others by the heat flux, and we gave that sum's delta function a Gaussian's standard deviation of 1.8 meV, which is four spacings of the lower half of the modes. The modes have Bose–Einstein statistics, and the structure is frozen at every temperature. Anharmonicity, the long free paths of sound waves, any electrons' heat and a film's interfaces are left out.", "known_error": "It usually reads low, and it failed its check on films. For about 55 bulk oxide glasses at room temperature, it gave a median 0.8 of the measured value, and 0.65 to 1.1 for eight in ten. About a quarter of those were measured as diffusivities, which we multiplied by our own heat capacities. For 19 oxide and nitride films the median was 0.8 too, but that range was 0.5 to 1.6, and it predicted the changes between one laboratory's films no better than assuming none. In–Zn and In–Ga–Zn oxides read 0.45 to 0.75, and no oxide of Hf or Zr could be checked. Other temperatures are nearly unchecked, and the cold values can be much lower still, as Si₃N₄'s was at 100 K.", "at_300_k_w_per_m_k": 1.11, "along_x_y_and_z_at_300_k_w_per_m_k": [1.1, 1.1, 1.14], "by_temperature_w_per_m_k": {"100 K": 0.454, "150 K": 0.694, "200 K": 0.874, "250 K": 1.01, "300 K": 1.11, "400 K": 1.26, "500 K": 1.34, "600 K": 1.4}}, "dielectric_response": {"method": "Perturbation theory in r²SCAN+rVV10 by our DFT code, on a shifted 2×2×2 mesh, with the ions' part from the harmonic modes at Γ. One soft mode can dominate that part in a cell.", "known_error": "These weren't themselves checked against measurements. In 356 oxide cells both constants were a median 2% above those of a method in VASP, whose static constant erred by about 25% against measured oxides. That one was 1.6 to 1.8 times too high for five of nine films with much La or Zr, and only 0.4 to 0.6 of the four highest measured constants, those of Nb₂O₅, SrTa₂O₆, LaLuO₃ and a bismuth borate.", "electronic_dielectric_constant": 2.94, "static_dielectric_constant": 5.58, "mean_born_charges_e": {"N": -2.15, "O": -1.79, "Si": 3.22}}, "run_times": ["r²SCAN+rVV10 relaxation, perturbation theory with a field and Allen–Feldman sums in our DFT code (96 atoms): 312 s on 16 vCPUs (AMD EPYC)."]}